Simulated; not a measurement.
{"formula": "Sr6Nb2O11", "space_group": "P1", "property": "surface energy and band edges", "of": {"face": "(1 1 0)", "terminations": ["2 O, with NbO at 0.26 Å beneath it as cut", "SrO, with SrO2 at 0.30 Å beneath it as cut"]}, "method": {"name": "r²SCAN on a slab", "program": "dft"}, "notes": ["The cut breaks 17.4 Sr–O (2.40 to 2.77 Å) and 1.7 Nb–O (1.87 to 1.99 Å) bonds per nm², for the two new faces together.", "The slab's two sides differ, so its energy and stress are their means, and any pair of numbers is in the order of the terminations.", "The slab is bare and stoichiometric. A learned potential (PET-OMat) chose its cut.", "The remaining notes are on the crystal's structure and ground state.", "In a wide-gap oxide of Ti, V, Nb, Ta, Mo or W, the gap in r²SCAN is typically 0 to 15% below the measured edge of absorption, by our tests."], "caution": "Some of these results are doubtful; see the notes after them.", "values": {"mean_surface_energy_J_per_m2": null, "ionisation_energy_eV": null, "electron_affinity_eV": null}, "structure": {"cell": {"a": 5.952, "b": 5.962, "c": 19.284, "alpha": 81.7, "beta": 82.42, "gamma": 60.09}, "sites": [["Sr", "1a", 0, 0, 0], ["Sr", "1a", 0.0257, 0.081, 0.8166], ["Sr", "1a", 0.177, 0.2625, 0.402], ["Sr", "1a", 0.2273, 0.3586, 0.2186], ["Sr", "1a", 0.3091, 0.3161, 0.0301], ["Sr", "1a", 0.3882, 0.4441, 0.689], ["Sr", "1a", 0.4734, 0.5877, 0.5004], ["Sr", "1a", 0.5252, 0.6342, 0.3178], ["Sr", "1a", 0.6641, 0.7178, 0.9011], ["Sr", "1a", 0.6924, 0.7954, 0.7183], ["Sr", "1a", 0.8271, 0.8905, 0.5292], ["Sr", "1a", 0.8774, 0.0428, 0.1888], ["Nb", "1a", 0.0281, 0.2454, 0.6093], ["Nb", "1a", 0.342, 0.3997, 0.8596], ["Nb", "1a", 0.6742, 0.6796, 0.1093], ["Nb", "1a", 0.8483, 0.9568, 0.359], ["O", "1a", 0.0065, 0.6797, 0.1093], ["O", "1a", 0.0528, 0.5182, 0.7954], ["O", "1a", 0.0836, 0.0691, 0.2964], ["O", "1a", 0.0968, 0.6719, 0.9236], ["O", "1a", 0.1479, 0.7031, 0.4167], ["O", "1a", 0.1601, 0.0632, 0.529], ["O", "1a", 0.1831, 0.4761, 0.5817], ["O", "1a", 0.2153, 0.1081, 0.6901], ["O", "1a", 0.2337, 0.1548, 0.9126], ["O", "1a", 0.4443, 0.6453, 0.802], ["O", "1a", 0.4863, 0.8041, 0.0288], ["O", "1a", 0.5194, 0.0392, 0.1369], ["O", "1a", 0.5411, 0.5553, 0.1898], ["O", "1a", 0.5443, 0.2005, 0.3047], ["O", "1a", 0.5903, 0.1199, 0.7984], ["O", "1a", 0.6244, 0.8425, 0.422], ["O", "1a", 0.6283, 0.2911, 0.9244], ["O", "1a", 0.6967, 0.5777, 0.6097], ["O", "1a", 0.7522, 0.2404, 0.4214], ["O", "1a", 0.7976, 0.0904, 0.6361], ["O", "1a", 0.9023, 0.32, 0.0817], ["O", "1a", 0.9294, 0.6883, 0.2941]], "relaxed_in": "r²SCAN", "starting_structure": "a calculated one from the Alexandria database", "slab": {"atoms": 152, "thickness_A": 20.4, "surface_cell": {"a": 5.97, "b": 19.28, "gamma": 89.3}}}, "ground_state": {"method": "r²SCAN", "program": "dft", "energy_above_hull_meV_per_atom": 0, "magnetic_order": "none"}, "notes_on_the_results": {"notes": ["As cut, the slab has an electric field inside, from a polar cut or from charge that passes between its sides, and it wasn't relaxed. Another termination of this face needn't have one. Such a field tilts a slab's levels, and makes its energy depend on its thickness. So its figures are unreliable, and none is given as a value."], "on_the_method": {"known_error": "None applies, since it gives no value."}}, "run_times": {"this_property": ["The learned potential PET-OMat, first guess at the structure, which DFT may not use (38 atoms): 15 s on 4 vCPUs (Intel Xeon).", "The learned potential PET-OMat, screening and relaxations of candidate slabs, 7 runs: from 1.9 min (at most 128 atoms, 1 face) to 14 min (at most 128 atoms, 15 faces) on 16 vCPUs, summing to 42 min.", "r²SCAN single point, 29 runs: from 17 s (38 atoms, 24 k-points) to 12 min (152 atoms, 30 k-points, cell with vacuum) on 16 vCPUs (AMD EPYC), summing to 1.7 h.", "r²SCAN single point (190 atoms, 30 k-points, cell with vacuum): 9.2 min on 32 vCPUs (AMD EPYC).", "r²SCAN relaxation in a fixed cell, 2 runs (3 k-points, cell with vacuum): 75 s (114 atoms, 6 steps) and 3.6 min (190 atoms, 8 steps) on 16 vCPUs (AMD EPYC).", "r²SCAN single point with band energies, 3 runs: from 15 s (38 atoms, 16 k-points, bands at 1 k-point) to 8.8 min (190 atoms, 4 k-points, bands at 14 k-points, cell with vacuum) on 16 vCPUs, summing to 9.4 min.", "HSE06 single point with band energies (38 atoms, 16 k-points, bands at 4 k-points): 71 s on 32 vCPUs (AMD EPYC).", "HSE06 single point (114 atoms, 3 k-points, cell with vacuum): 5.6 min on 16 vCPUs (AMD EPYC).", "Together these used 49 vCPU-hours.", "These runs were for 9 cuts of its faces together."]}}